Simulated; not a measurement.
{"formula": "RbGdCl4", "space_group": "P2/c", "property": "magnetic ground state among collinear orders", "method": {"name": "r²SCAN+rVV10", "program": "dft", "known_error": "On compounds whose moments are Gd's in our tests, it told rightly whether a magnet has a net moment or is an antiferromagnet in 74 of 88, and gave a net moment to 14 of the 68 antiferromagnets. Its competing phases and elements may have used any of our builds. Put on one zero, their energies agreed within 0.13 meV per atom in nine of ten, but about one magnetic run in fifty ended in another state."}, "notes": ["The moments are spins alone, and a site's is that within a sphere whose radius is about 0.4 of its atom's shortest bond.", "The gap of a halide in r²SCAN+rVV10 is typically 25 to 35% too narrow, by our tests."], "caution": "Some of these results are doubtful; see the notes after them.", "values": {"magnetic_order": "antiferromagnetic", "kind_of_order_is_decided_in_this_method": false, "net_moment_μB_per_formula_unit": 0.0, "site_moments_μB": {"Gd": [6.93, -6.93]}, "list_of_orders": [{"order": "spins opposed in all of the Gd–Gd pairs at 4.40 Å, none at 5.94 Å and all at 7.36 Å", "energy_meV_per_magnetic_atom": -0.2}, {"order": "spins opposed in all of the Gd–Gd pairs at 4.40 Å, none at 5.94 Å and none at 7.36 Å", "energy_meV_per_magnetic_atom": -0.2}, {"order": "the ground state's order (spins opposed in all of the Gd–Gd pairs at 4.40 Å, all at 5.94 Å and none at 7.36 Å)", "energy_meV_per_magnetic_atom": -0.2}, {"order": "spins opposed in all of the Gd–Gd pairs at 4.40 Å, all at 5.94 Å and all at 7.36 Å", "energy_meV_per_magnetic_atom": -0.2}, {"order": "parallel spins", "energy_meV_per_magnetic_atom": 0}]}, "structure": {"cell": {"a": 7.359, "b": 7.266, "c": 7.193, "beta": 99.08}, "sites": [["Rb", "2e", 0, 0.2315, 0.25], ["Gd", "2f", 0.5, 0.6746, 0.25], ["Cl", "4g", 0.2689, 0.0797, 0.6094], ["Cl", "4g", 0.282, 0.4331, 0.0022]], "relaxed_in": "r²SCAN+rVV10", "starting_structure": "a calculated one, made by putting other elements into a structure from the Materials Project or the Crystallography Open Database and relaxing it with the learned potential PET-OMat"}, "ground_state": {"method": "r²SCAN+rVV10", "program": "dft", "energy_above_hull_meV_per_atom": 63}, "notes_on_the_results": {"notes": ["By their coarse meshes of k-points, the list's energies can be several meV off.", "The lowest orders that were compared lie within 1 meV per magnetic atom of each other, so in this method the crystal would order only below about 10 K, if at all, unless other pairs of spins couple more strongly.", "The crystal's relaxation moved far from the starting structure.", "Another structure of this formula, one built by analogy with a form of NaGdCl₄, in space group P-1, lies 46 meV per atom below the crystal.", "The magnetic order is undecided, since the lowest states are too close to rank with confidence. One of them has a net moment of 7.0 μB per formula unit, and the values are for another. Spins are opposed in all of the Gd–Gd pairs at 4.40 Å and in all at 5.94 Å. The spins form alternating (001) layers, 3.6 Å apart.", "This is the lowest state found from 17 collinear starts. The list's distances and energies, per Gd, are from rougher runs with fewer k-points, on the structure relaxed from parallel spins. With the full k-points, and relaxed only where that promised a gain, this state lies 0.2 meV per Gd below parallel spins. Relaxing this order promised next to no gain, so its structure is the one to which the parallel start relaxed. The list leaves out further states, from −0.1 up."]}}